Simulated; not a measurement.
{"formula": "LiBeP", "space_group": "P4/nmm", "property": "point defect", "of": {"defect": "Cu on Be's site"}, "method": {"name": "r²SCAN supercell at one k-point, searched from several starting structures in PBEsol, corrected for its size, and set against HSE06's band edges", "program": "VASP 6.6.1, with our DFT code for the band edges and the permittivity, and pydefect 0.10.1 for the correction", "known_error": "Twenty-four acceptors' levels were 0.26 eV from measured ones on average, and mostly too deep; formation energies were 0.5 eV off for Schottky and Frenkel pairs, nearly all in halides, and a like calculation of neutral oxygen vacancies was 0.8 eV off."}, "notes": ["Charges from +1 to −3 were calculated, in a supercell of 60 atoms whose images lie 10.1 Å apart. There, at one mean-value k-point, away from Γ, VASP relaxed 13 defect structures with PBEsol, and then, with r²SCAN, the best at each charge that the defect held. A relaxation stops, often at its first step in the second functional, once it is predicted to gain under 4 meV more in the first or 8 meV in the second, and that gain is counted. One that runs out of steps may have up to 50 meV left. The size correction (after Kumagai and Oba) uses a static permittivity of 10.9 to 16.4 by axis.", "Aligned by the mean electrostatic potential, HSE06's valence-band top lies 0.30 eV below r²SCAN's, and its conduction-band bottom 0.07 eV below r²SCAN's, whose gap is 1.53 eV with the supercell's settings. Unless it is said below, a deep level stays put while those edges move, so its depth changes by that edge's shift.", "Where Cu has a partly filled d or f shell, its levels are less sure, since r²SCAN misplaces such a shell.", "Only the nearest neighbours are listed, so longer bonds may be left out.", "The remaining notes are on the crystal's structure and ground state.", "The gap in r²SCAN is typically 20 to 30% too narrow, by our tests."], "caution": "Some of these results are doubtful; see the notes after them.", "values": {"host_band_gap_eV": 1.77, "stable_charges": [0, -1], "transition_levels": [{"charges": "0/-1", "above_valence_band_eV": 0.22, "below_conduction_band_eV": 1.55}], "formation_energy_with_fermi_level_at_valence_band_top_eV": {"0": 0.62, "-1": 0.84}, "formation_energy_with_fermi_level_in_mid_gap_eV": -0.04, "growth_for_these_energies": {"favours_the_defect": "most", "chemical_potentials_from_elements_at_0_K_eV": {"Cu": -0.01, "Be": -0.52}, "in_equilibrium_with": ["solid Li₂CuP from the Materials Project", "solid LiCu₂P₂ from the Materials Project"]}, "unpaired_electrons": {"0": 1, "-1": 0}}, "structure": {"origin_choice": 2, "cell": {"a": 3.608, "c": 6.003}, "sites": [["Li", "2c", 0.25, 0.25, 0.3535], ["Be", "2a", 0.75, 0.25, 0], ["P", "2c", 0.25, 0.25, 0.783]], "relaxed_in": "r²SCAN", "starting_structure": "a measured one from the Crystallography Open Database"}, "ground_state": {"method": "r²SCAN", "program": "our DFT code", "energy_above_hull_meV_per_atom": 0, "magnetic_order": "none"}, "notes_on_the_results": {"notes": ["At a charge of 0 the hole has a wide orbital made of the band's own states, so that hole's energy is counted from the valence-band top, and moves with it from r²SCAN to HSE06.", "At a charge of −1, it has 4 P at 2.34 Å, 4 Be at 2.52 Å and 4 Li at 2.72 Å, where Be had 4 P at 2.23 Å, 4 Be at 2.55 Å and 4 Li at 2.79 Å. At a charge of 0, with one unpaired electron, it has 4 P at 2.34 Å, 4 Be at 2.52 Å and 4 Li at 2.74 Å, where Be had 4 P at 2.23 Å, 4 Be at 2.55 Å and 4 Li at 2.79 Å.", "The following capture's numbers are only for information, and aren't settled, since a carrier has a wide orbital, which so small a cell confines. At a charge of 0 the defect can capture an electron from the conduction-band bottom, which frees 1.55 eV. The atoms then move, by 0.5 amu^½ Å in mass-weighted distance, and give 0.14 eV to phonons, so the emission peaks at 1.41 eV. Of that relaxation, 0.11 eV is the correction for the cell's size, mostly for the ions' polarisation beyond it. The motion and its forces are only those within the cell. They relax too little within the cell for the phonons' energy to be told from noise, but by a classical estimate the band is 0.20 eV wide at half its height at 300 K. As it came, that energy is 50 meV, for a Huang–Rhys factor of 2.8, which is only for information. The two states' parabolas cross 3.6 eV up, which is the classical barrier to capture without light. Any error in HSE06's gap passes into these energies.", "With the Fermi level at the valence-band top, the formation energy is 0.70 eV at a charge of +1. By these runs that charge is never stable, and in a larger cell the defect may not keep it.", "With the Fermi level less than 0.93 eV below the conduction-band bottom its energy is below zero, so it would form until it had pushed the Fermi level back."]}, "run_times": {"this_property": ["Our DFT code, r²SCAN single point (6 atoms, 128 k-points): 7 s on 4 vCPUs (Intel Xeon Platinum 8259CL).", "Our DFT code, HSE06 single point with band energies (6 atoms, 128 k-points, bands at 3 k-points): 17 s on 16 vCPUs (AMD EPYC).", "Our DFT code, r²SCAN single point with band energies (6 atoms, 216 k-points, bands at 4 k-points): 5 s on 4 vCPUs (AMD EPYC).", "Our DFT code, r²SCAN DFPT Γ-point phonons, permittivity and Born charges with their ground state (6 atoms, 192 k-points, 600-point k-mesh for the density and further k-points of its own for the field's response): 35 s on 4 vCPUs (AMD EPYC).", "pydefect, finite-size charge corrections, 15 runs: 2 to 3 s each on 4 vCPUs, summing to 31 s.", "Its runs, timed or not, include those on the perfect crystal, and any on an element, but not those behind its hull of competing phases."]}}